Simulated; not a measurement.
{"formula": "BaMgTiF7", "space_group": "P2_1/c", "property": "orbital make-up of the electronic states", "method": {"name": "r²SCAN+U (U = 1.4 eV on Ti), with Löwdin's projections of the states", "program": "our DFT code", "known_error": "In our tests on eleven compounds of Cr to Ni, VASP's U, which acts on other orbitals than our DFT code's, gave the d states 1 to 9 points more of the valence edge, in one made the lowest empty state another band's, and moved the d states' centre up by up to 0.4 eV and the anion's p down by up to 0.6 in the five where those were compared, while another choice of orbitals often changes a share by 10 to 60% of itself."}, "notes": ["Our DFT code projects the states on free atoms' orbitals, made orthogonal by Löwdin's method, and our own script averages over energy, so counts and shares are approximate.", "A shell's centre is the mean energy of the middle 80% of its filled states, over all its element's atoms, and its marks are the means around their 10% and 90% points. Its count includes its share of the bonds, so a formally empty shell has one too.", "What a shell has below the lowest energy that is counted, as in the 2s bands of N, O and F, is left out, so its count can be short.", "Energies are from the valence-band top, and states are counted down to −12 eV, or −17 for Ba 5p. A shell may have gaps between its marks, so its centre is a mean and needn't be a level. Weight in a distant band can pull a mark far out, and the centre too.", "The U lowers the filled states of the shell that it acts on and raises the empty ones, so these figures depend on its size.", "The shares of the highest filled and the lowest empty state are means over any states that are degenerate with them. Those within 0.3 eV can differ, since a flatter band nearby can outweigh that state.", "The rest of the states lies in shells that aren't named, such as most elements' outer s, or in no orbital, as between the atoms. Most metals' empty p shells aren't projected on, so their neighbours' counts and shares take in part of that weight.", "The empty d shell of Ba is projected on for the shares, and not for the counts.", "The d shell of Ba is wide enough to take in part of the neighbours' states, so its weight in the filled states can be too high.", "These states are calculated without spin–orbit coupling, which would split Ba 5p.", "The remaining notes are on the crystal's structure and ground state.", "In our tests on five chlorides and bromides, the gap in r²SCAN with a U was up to 1.5 eV too narrow. We have tested no fluoride, whose gap may be several eV too narrow.", "r²SCAN+U can choose the wrong magnetic order, or give one to a crystal that really has none.", "A U can give moments to a compound with one d electron that really has none, as it does the metal SrVO₃, and VO₂, whose ions really pair."], "caution": "The crystal's structure or ground state is in some doubt; see the notes after the results.", "values": {"filled_shells": {"Ba 5p": {"electrons_per_atom": 6.0, "centre_eV": -12.37, "lower_mark_eV": -12.5, "upper_mark_eV": -11.5}, "Ti 3d": {"electrons_per_atom": 1.9, "centre_eV": -3.61, "lower_mark_eV": -7.0, "upper_mark_eV": 0.0}, "F 2p": {"electrons_per_atom": 5.7, "centre_eV": -5.55, "lower_mark_eV": -6.9, "upper_mark_eV": -4.3}}, "shares_within_0.3_eV_of_the_valence_band_top_percent": {"Ti 3d": 85, "F 2p": 13, "the rest": 2}, "shares_within_0.3_eV_of_the_conduction_band_bottom_percent": {"Ti 3d": 89, "F 2p": 9, "the rest": 2}, "shares_of_the_highest_filled_state_percent": {"Ti 3d": 85, "F 2p": 14, "the rest": 1}, "shares_of_the_lowest_empty_state_percent": {"Ti 3d": 89, "F 2p": 8, "Ba 5d": 2, "the rest": 1}, "other_spins_edge_below_the_valence_band_top_eV": 3.83, "other_spins_edge_above_the_conduction_band_bottom_eV": 0.65, "top_and_bottom_have_opposite_spins": false}, "structure": {"cell": {"a": 5.631, "b": 9.882, "c": 9.553, "beta": 92.73}, "sites": [["Ba", "4e", 0.2325, 0.1817, 0.0006], ["Mg", "4e", 0.1916, 0.6057, 0.8102], ["Ti", "4e", 0.3066, 0.6101, 0.1883], ["F", "4e", 0.0219, 0.7162, 0.2506], ["F", "4e", 0.1085, 0.5396, 0.6272], ["F", "4e", 0.1254, 0.0544, 0.6263], ["F", "4e", 0.2443, 0.6908, 0.0019], ["F", "4e", 0.3768, 0.0499, 0.3743], ["F", "4e", 0.3913, 0.545, 0.3694], ["F", "4e", 0.4721, 0.715, 0.7486]], "relaxed_in": "r²SCAN+U (U = 1.4 eV on Ti)", "starting_structure": "a calculated one from the Materials Project"}, "ground_state": {"method": "r²SCAN+U", "program": "our DFT code", "energy_above_hull_meV_per_atom": 1, "magnetic_order": "ferromagnetic", "kind_of_order_is_decided_in_this_method": false}, "notes_on_the_results": {"notes": ["The highest energy at which Ba 5p holds most of the states is −12.22 eV, and the next band begins 4.60 eV above that.", "The remaining notes are on the crystal's structure and ground state.", "The magnetic order is undecided, since the lowest states are too close to rank with confidence.", "The gap depends on the order: in r²SCAN+U and on the same k-points, another state, with opposed spins and no net moment, has a gap that is 0.07 eV wider.", "The electrons with a U may settle in several states, and this is the lowest that a search found in this cell."]}, "run_times": {"this_property": ["Our DFT code, r²SCAN+U single point with density of states, 2 runs (40 atoms, 45 k-points, 360-point k-mesh for the density of states, spin-polarised): 3.8 to 4.0 min each on 16 vCPUs (AMD EPYC).", "Of these, the runs added for the analysis of the shells (methods run: r²SCAN+U) used 60 vCPU-minutes.", "Of these, the runs added for the analysis of the band edges (methods run: r²SCAN+U) used 64 vCPU-minutes.", "A calculation may also rest on runs that weren't added for it."]}}